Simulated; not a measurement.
{"formula": "Sr2CaMoO6", "space_group": "P2_1/c", "property": "point defect", "of": {"defect": "Li on Ca's site"}, "method": {"name": "r²SCAN supercell at one k-point, searched from several starting structures in PBEsol, corrected for its size, and set against HSE06's band edges", "program": "VASP 6.6.1, with our DFT code for the band edges and the permittivity, and pydefect 0.10.1 for the correction", "known_error": "Twenty-four acceptors' levels were 0.26 eV from measured ones on average, and mostly too deep, and localised holes were up to 0.8 eV too deep; formation energies were 0.5 eV off for Schottky and Frenkel pairs, nearly all in halides, and a like calculation of neutral oxygen vacancies was 0.8 eV off."}, "notes": ["Charges from +1 to −1 were calculated, in a supercell of 80 atoms whose images lie 11.5 Å apart. There, at one mean-value k-point, away from Γ, VASP relaxed nine defect structures with PBEsol, and then, with r²SCAN, the best at each charge that the defect held. A relaxation stops, often at its first step in the second functional, once it is predicted to gain under 4 meV more in the first or 8 meV in the second, and that gain is counted. One that runs out of steps may have up to 50 meV left. The size correction (after Kumagai and Oba) uses a static permittivity of 21 to 25 by axis.", "The remaining notes are on the crystal's structure and ground state.", "The gap in r²SCAN is typically 20 to 30% too narrow, by our tests."], "caution": "Some of these results are doubtful; see the notes after them.", "structure": {"cell": {"a": 5.749, "b": 5.871, "c": 9.979, "beta": 124.98}, "sites": [["Sr", "4e", 0.2583, 0.044, 0.7486], ["Ca", "2a", 0, 0, 0], ["Mo", "2d", 0.5, 0, 0.5], ["O", "4e", 0.191, 0.0268, 0.2733], ["O", "4e", 0.2714, 0.687, 0.04], ["O", "4e", 0.3644, 0.2322, 0.0475]], "relaxed_in": "r²SCAN", "starting_structure": "a measured one from the Crystallography Open Database"}, "values": {"host_band_gap_eV": 3.78, "stable_charges": [1, 0, -1], "transition_levels": [{"charges": "+1/0", "above_valence_band_eV": 0.93, "below_conduction_band_eV": 2.85}, {"charges": "0/-1", "above_valence_band_eV": 1.13, "below_conduction_band_eV": 2.65, "kind": "hole localised at the defect"}], "formation_energy_with_fermi_level_at_valence_band_top_eV": {"+1": 0.28, "0": 1.22, "-1": 2.35}, "formation_energy_with_fermi_level_in_mid_gap_eV": 0.46, "growth_for_these_energies": {"favours_the_defect": "most", "chemical_potentials_from_elements_at_0_K_eV": {"Li": -2.52, "Ca": -5.55}, "in_equilibrium_with": ["O₂ gas at 1000 K and 1 bar", "solid Sr₃MoO₆ (structure by analogy)", "solid SrMoO₄ from the Materials Project", "solid Li₄MoO₅"]}, "unpaired_electrons": {"+1": 0, "0": 1, "-1": 0}, "capture_of_a_carrier": {"charge_before": 0, "captures": "electron", "zero_phonon_line_eV": 2.65, "relaxation_energy_eV": 1.34, "mean_phonon_energy_meV": 47, "huang_rhys_factor": 28.5, "classical_barrier_to_nonradiative_capture_eV": 0.32, "emission_peak_if_radiative_eV": 1.31, "emission_width_at_300_K_eV": 0.7}}, "ground_state": {"method": "r²SCAN", "program": "our DFT code", "energy_above_hull_meV_per_atom": 0, "magnetic_order": "none"}, "notes_on_the_results": {"notes": ["Aligned by the mean electrostatic potential, HSE06's valence-band top lies 0.74 eV below r²SCAN's, and its conduction-band bottom 0.27 eV above r²SCAN's, whose gap is 2.78 eV with the supercell's settings. Unless it is said below, a deep level stays put while those edges move, so its depth changes by that edge's shift.", "At the level (0/−1) the hole is localised on a single O (one with 1 Li, 1 Mo and 3 Sr neighbours). Its energy is taken from the orbital that it empties, in the distorted cell with that orbital filled, since r²SCAN would spread it out, and moves with the valence-band top from r²SCAN to HSE06.", "At a charge of −1, it has 6 O at 2.24 to 2.33 Å, where Ca had 6 O at 2.30 Å. At a charge of +1, it has 5 O at 2.03 to 2.37 Å, where Ca had 6 O at 2.30 Å (of which 1 O is now 2.50 Å away), and 2 O atoms have moved 0.7 Å off their sites, and two O have formed a bond of 1.52 Å. At a charge of 0 the defect has the localised hole. 75% of its orbital is on one O, with 12% on another O nearby. The first O's bond to Mo, of 1.89 Å, lengthens by 0.27 Å, its bond to Li, of 2.24 Å, lengthens by 0.03 Å, and its 3 bonds to Sr, of 2.49 to 3.17 Å, change by between −0.01 and +0.05 Å.", "At a charge of 0 the defect can capture an electron from the conduction-band bottom, which frees 2.65 eV. The atoms then move, by 4.0 amu^½ Å in mass-weighted distance, and give 1.34 eV to phonons, so the emission peaks at 1.31 eV. Of that relaxation, 0.34 eV is the correction for the cell's size, mostly for the ions' polarisation beyond it. The motion and its forces are only those within the cell. By the forces that set off that motion, the phonons' mean energy is 47 meV, and so the Huang–Rhys factor is 28. That makes the band 0.59 eV wide at half its height in the cold, and 0.70 eV at 300 K. The two states' parabolas cross 0.32 eV up, which is the classical barrier to capture without light. Any error in HSE06's gap passes into these energies. Stiff modes rule the phonons' mean energy, so the Huang–Rhys factor is a lower bound. The electron is taken from its band's edge, though by this method it first traps itself in this crystal, by 0.35 eV, which would lower the zero-phonon line by as much. In our tests in GaN, this method's emission peaks were 0.15 to 0.9 eV too low.", "By this method a hole also traps itself in the perfect crystal, by 0.89 eV, so no more than the rest of its depth binds it to the defect.", "O₂ is taken as no richer than at 1000 K and 1 bar, and all else is at 0 K. With the Fermi level less than 1.43 eV below the conduction-band bottom its energy is below zero, so it would form until it had pushed the Fermi level back.", "By this method, the last hole at a charge of +1 is bound hardly more deeply, if at all, than one that traps itself in the perfect crystal, which gains 0.89 eV with its self-interaction avoided. So it may belong or pass to the host, and that charge may not be stable. The charge 0 is stable by only 0.10 eV, which is within this method's error, so it may not be stable at all. This Li has no valence electron left to give once the defect's charge is −1, so at +1 the further holes are on the host's atoms. Only the nearest neighbours are listed, so longer bonds may be left out. In such a compound of Mo, HSE06's gap may be too wide as well as too narrow, and the levels' depths err with it. The edges' error also passes into the formation energies of charged states, and of those with a shallow or localised carrier."]}, "run_times": {"this_property": ["Our DFT code, r²SCAN single point (20 atoms, 36 k-points): 19 s on 4 vCPUs (AMD EPYC).", "Our DFT code, HSE06 single point with band energies (20 atoms, 36 k-points, bands at 6 k-points): 3.0 min on 16 vCPUs (AMD EPYC).", "Our DFT code, r²SCAN single point with band energies (20 atoms, 64 k-points, bands at 4 k-points): 29 s on 4 vCPUs (AMD EPYC).", "Our DFT code, r²SCAN DFPT Γ-point phonons, permittivity and Born charges with their ground state (20 atoms, 60 k-points, further k-points of its own for the field's response): 63 s on 16 vCPUs (AMD EPYC).", "pydefect, finite-size charge corrections, 13 runs: 2 to 3 s each on 4 vCPUs, summing to 29 s.", "Its runs, timed or not, include those on the perfect crystal, and any on an element, but not those behind its hull of competing phases."]}}